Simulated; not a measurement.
{"title": "On LaF₃(0001), one La atom takes 3 H in exchange for the surface's halide", "sort": "ligand exchange", "process": "A model of a step in thermal atomic layer etching. Materials and reagents are varied systematically, so this pair needn't be a known or workable etch.", "surface": "LaF₃(0001). The reacting atom is one of the top La atoms, chosen for its low coordination. It starts with 9 F as neighbours, of which no F is terminal.", "notation": "Each energy is that of its equation's right side less the left, so it's negative where energy is released. What isn't in square brackets is a gas.", "series": [{"series": "On fluorides and fluorinated surfaces, a metal atom takes 3 H in exchange for the surface's halide", "what_changes": "the surface", "here": "LaF₃(0001)"}, {"series": "On LaF₃(0001), one La atom takes 3 of an anionic ligand in exchange for the surface's halide", "what_changes": "the ligand", "here": "H"}, {"series": "On LaF₃(0001), one La atom takes one H after another", "what_changes": "their number", "here": 3}, {"series": "On fluorides and fluorinated surfaces, a metal atom takes as many H as its valence", "what_changes": "the surface", "here": "LaF₃(0001)"}], "method": {"slab": "The slab was cut from the crystal, at r²SCAN+rVV10's lattice, as a stoichiometric and nonpolar one whose ending the learned potential PET-MAD chose. Both its sides were relaxed in r²SCAN+rVV10 before its lowest atoms were held. For this record DFT relaxed all but the 24 held atoms of the slab's 108 (La₂₇F₈₁), in a periodic cell of 12.39 by 12.39 Å at 60° (1.33 nm²) that is 30 Å high.", "dft": "Plane-wave PAW DFT in our DFT code, with a cutoff of 570 eV (around which the plane waves fade out), the Γ point alone, Gaussian smearing of 0.02 eV and a dipole correction. Each gas is one molecule in a box, at the same cutoff. Structures were converged on r²SCAN+rVV10's own forces, to 0.03 eV/Å unless a doubt says otherwise, by our optimiser, in which a learned potential only chooses the next point. Each energy is then a single point with a search for lower electronic states, magnetic ones included. The values in HSE06-D3(BJ), rev-vdW-DF2, RPBE and ωB97M-V are such single points on r²SCAN+rVV10's structures, and not those methods' own minima or saddles. RPBE has no dispersion term, so can put a state that dispersion binds, as it does a large adsorbed molecule, far too high.", "search": "Each changed surface was searched with the potential PET-MAD-S 1.6, learned from r²SCAN without spin, with D3(BJ) added, in 432 to 480 relaxations from random starts, short hot dynamics, ligands placed anew and hops of anions. Only forms in which every ligand is whole and bonded to the reacting atom, and no other metal atom has moved by over 1.6 Å, were counted. Those counts include a deeper search, from new starts and with more moves of anions, for the surface with 2 H on its La atom and 2 F fewer, the surface with 3 H on its La atom and 3 F fewer and the surface without its La atom and 3 F. The vacancy was also searched without the limit on moves, which gained 0.1 eV at most. Molecules' shapes and spins were searched with the learned potential OrbMol-v2. DFT relaxed the lowest one or few of each, and its own lowest is given. A lower form may exist.", "crystal": "The bulk crystal is LaF₃ in the space group P-3c1, relaxed in r²SCAN+rVV10, with a 4×4×3 mesh of k-points."}, "known_errors": ["This sort missed our check against the temperatures at which chlorosilanes and TiCl₄ begin to etch fluoride powders, which tests only an order. Over 17 cases, the energy of an atom's whole removal from one flat face in r²SCAN+rVV10 put 28 of 38 like pairs (74%) in the measured order, where the mark was 75% and chance gives 50%. Those cases rest on seven slabs, and no other ligand or sort of surface was tested.", "A search with twice the effort and another seed led DFT to a form of one of the changed surfaces over 0.1 eV lower in 11 of 46 repeated cases (by up to 1.33 eV). Those repeats were made without any deeper search. On halides, slabs with 1.5 to 2.1 times the atoms changed 12 cases' energies by 0.076 eV on average (2.1% of their mean size), and by at most 0.22. VASP, on the same structures and where it found the same total moments, changed 26 cases' energies by 0.035 eV on average (1.3% of their mean size), and by at most 0.18. A finer k-mesh changed 24 cases' energies by 0.007 eV on average (0.2% of their mean size), and by at most 0.08.", "With two or more ligands on the atom, one search alone can miss a far lower form. ", "Molecules and crystals passed our check of the changes between like cases, against measured or tabulated enthalpies, which include the vibrations that these energies lack. r²SCAN+rVV10's mean errors, with their shares of the enthalpies' mean size, were 0.17 eV (5%) for 19 sublimations of halides, 0.10 eV (9%) for 13 gaseous dimers and adducts, 0.31 eV (33%) for 9 gas reactions that each exchange two to four F for Cl (half of it from InF₃ alone) and 0.33 eV (35%) for 4 reactions that form gaseous acetylacetonates. In the first two groups its values mostly lie above the enthalpies. On r²SCAN+rVV10's structures the four shares were 4, 8, 50 and 52% in HSE06-D3(BJ); 11, 10, 39 and 46% in rev-vdW-DF2; 43, 42, 41 and 53% in RPBE; 4, 5, 35 and 24% in ωB97M-V.", "Energies are electronic ones, extrapolated to no smearing, with no zero-point, thermal or entropy terms and no spin–orbit coupling. They hold for this slab and coverage, and the slab's size wasn't varied for this case.", "These are differences between minima. No barrier was calculated, nor any decomposition of the ligands, and each gas is the one written molecule, though some would condense or form larger ones."], "values": [{"quantity": "energy to take up the last ligand from its acid", "definition": "[the surface with 2 H on its La atom and 2 F fewer] + H₂ → [the surface with 3 H on its La atom and 3 F fewer] + HF", "eV": {"r²SCAN+rVV10": 2.42, "HSE06-D3(BJ)": 2.11, "rev-vdW-DF2": 2.27, "RPBE": 1.99, "ωB97M-V": 2.34}, "agreement": "The 4 methods with dispersion agree on the sign, and span 0.31 eV, or 13% of r²SCAN+rVV10's value. RPBE, without dispersion, has the same sign as r²SCAN+rVV10."}, {"quantity": "energy for the atom to leave with its ligands", "definition": "[the surface with 3 H on its La atom and 3 F fewer] → [the surface without its La atom and 3 F] + LaH₃", "eV": {"r²SCAN+rVV10": 6.78, "HSE06-D3(BJ)": 6.66, "rev-vdW-DF2": 6.17, "RPBE": 4.41, "ωB97M-V": 6.88}, "agreement": "The 4 methods with dispersion agree on the sign, and span 0.71 eV, or 10% of r²SCAN+rVV10's value. RPBE, without dispersion, has the same sign as r²SCAN+rVV10."}, {"quantity": "energy for the atom to leave as its plain halide", "definition": "[the starting surface] → [the surface without its La atom and 3 F] + LaF₃", "eV": {"r²SCAN+rVV10": 6.3, "HSE06-D3(BJ)": 5.88, "rev-vdW-DF2": 5.32, "RPBE": 3.04, "ωB97M-V": 6.5}, "agreement": "The 4 methods with dispersion agree on the sign, and span 1.18 eV, or 19% of r²SCAN+rVV10's value. RPBE, without dispersion, has the same sign as r²SCAN+rVV10."}, {"quantity": "energy of the whole removal from this site", "definition": "[the starting surface] + 3 H₂ → [the surface without its La atom and 3 F] + LaH₃ + 3 HF", "eV": {"r²SCAN+rVV10": 13.98, "HSE06-D3(BJ)": 13.0, "rev-vdW-DF2": 12.98, "RPBE": 10.41, "ωB97M-V": 13.86}, "agreement": "The 4 methods with dispersion agree on the sign, and span 1.00 eV, or 7% of r²SCAN+rVV10's value. RPBE, without dispersion, has the same sign as r²SCAN+rVV10."}, {"quantity": "energy of the whole removal from the bulk crystal", "definition": "[one La atom's share of the bulk crystal] + 3 H₂ → LaH₃ + 3 HF", "eV": {"r²SCAN+rVV10": 12.24, "HSE06-D3(BJ)": 11.53, "rev-vdW-DF2": 11.59, "RPBE": 9.74, "ωB97M-V": 12.09}, "agreement": "The 4 methods with dispersion agree on the sign, and span 0.71 eV, or 6% of r²SCAN+rVV10's value. RPBE, without dispersion, has the same sign as r²SCAN+rVV10."}, {"quantity": "energy to take up the last ligand from another reagent", "definition": "[the surface with 2 H on its La atom and 2 F fewer] + SiH₄ → [the surface with 3 H on its La atom and 3 F fewer] + SiH₃F", "eV": {"r²SCAN+rVV10": 1.27, "HSE06-D3(BJ)": 1.11, "rev-vdW-DF2": 1.17, "RPBE": 1.02, "ωB97M-V": 1.24}, "agreement": "The 4 methods with dispersion agree on the sign, and span 0.16 eV, or 13% of r²SCAN+rVV10's value. RPBE, without dispersion, has the same sign as r²SCAN+rVV10."}, {"quantity": "energy of the whole removal from this site by that reagent", "definition": "[the starting surface] + 3 SiH₄ → [the surface without its La atom and 3 F] + LaH₃ + 3 SiH₃F", "eV": {"r²SCAN+rVV10": 10.51, "HSE06-D3(BJ)": 10.0, "rev-vdW-DF2": 9.68, "RPBE": 7.49, "ωB97M-V": 10.55}, "agreement": "The 4 methods with dispersion agree on the sign, and span 0.87 eV, or 8% of r²SCAN+rVV10's value. RPBE, without dispersion, has the same sign as r²SCAN+rVV10."}], "notes": ["In the search for the surface with 2 H on its La atom and 2 F fewer, the learned potential met a form 0.71 eV below its own lowest, in which a ligand broke up or bonded to another atom than a metal's, and which DFT didn't calculate. That potential is unreliable where electrons pass to such a metal: it put a hydride on ZrF₄ 2.2 eV lower with its H moved to an F, which in r²SCAN+rVV10 is 2.7 eV higher.", "With 2 H, a form with a ligand on a neighbouring atom may lie lower.", "In the search for the surface with 3 H on its La atom and 3 F fewer, the learned potential met a form 0.48 eV below its own lowest, in which a ligand broke up or bonded to another atom than a metal's, and which DFT didn't calculate. That potential is unreliable where electrons pass to such a metal: it put a hydride on ZrF₄ 2.2 eV lower with its H moved to an F, which in r²SCAN+rVV10 is 2.7 eV higher.", "With 3 H, a form with a ligand on a neighbouring atom may lie lower.", "With 3 H, 1 H lies under the surface, and no way there was calculated. So that state's energy isn't that of binding on top."], "states": {"about": "All of these are r²SCAN+rVV10's, unless a key names another method. An atom's number is its place in the cell, and a bonded neighbour is any atom within about 1.3 times the sum of the covalent radii. A slab's gap and edges are those of the whole thin slab at its k-points, surface states and underside included, so they aren't the material's own. Where a molecule has no bound empty level, its LUMO is a state of its box. The dipole is the whole cell's, and is positive where its positive end is on top. Numbers differ from state to state. Positions are those of the reacting atom, its ligands and their bonded neighbours, or of the atoms around a vacancy, with the vacuum along +z.", "each": [{"state": "the starting surface", "formula": "La₂₇F₈₁", "bonded_neighbours_Å": {"La27": "9 F at 2.37 to 2.97"}, "bonds_that_tie_it_to_the_surface_Å": {"La27": [2.37, 2.41, 2.42, 2.43, 2.48, 2.49, 2.51, 2.59, 2.97]}, "bader_charges_e": {"La27": 2.39}, "gap_eV": {"r²SCAN+rVV10": 6.93, "HSE06-D3(BJ)": 9.03}, "band_edges_from_the_vacuum_eV": {"r²SCAN+rVV10": {"highest_filled": -8.97, "lowest_empty": -2.04}, "HSE06-D3(BJ)": {"highest_filled": -10.04, "lowest_empty": -1.01}}, "dipole_e_Å": 0.01, "positions_Å": "La27 4.07 2.27 14.47; F65 6.55 1.16 13.26; F75 4.26 2.13 12.07; F83 3.93 4.47 13.26; F84 1.91 1.52 13.26; F85 4.13 0.00 13.67; F86 2.06 3.58 15.10; F87 6.19 3.58 14.66; F98 5.65 0.96 15.67; F99 2.54 0.83 15.67"}, {"state": "the surface with 2 H on its La atom and 2 F fewer", "formula": "La₂₇H₂F₇₉", "other_starts_relaxed_by_dft_lie_higher_by_eV": [0.09, 0.09, 0.15], "bonded_neighbours_Å": {"La27": "H107 2.31, H108 2.37, F97 2.39, F75 2.40, F86 2.50, F85 2.50, F83 2.53, F84 2.69, F65 2.76"}, "bonds_that_tie_it_to_the_surface_Å": {"La27": [2.39, 2.4, 2.5, 2.5, 2.53, 2.69, 2.76]}, "ligands'_bonds_to_metal_atoms_Å": ["H: H107–La7 2.31, H107–La14 2.32, H107–La27 2.31", "H: H108–La7 2.38, H108–La27 2.37"], "rise_from_its_starting_place_Å": -0.02, "bader_charges_e": {"La27": 2.27, "H107": -0.58, "H108": -0.64, "sum over the ligands": -1.22}, "gap_eV": {"r²SCAN+rVV10": 4.21, "HSE06-D3(BJ)": 5.74}, "dipole_e_Å": -0.09}, {"state": "the surface with 3 H on its La atom and 3 F fewer", "formula": "La₂₇H₃F₇₈", "other_starts_relaxed_by_dft_lie_higher_by_eV": [0.03, 0.12, 0.12], "bonded_neighbours_Å": {"La27": "H106 2.30, H108 2.35, H107 2.36, F96 2.40, F75 2.50, F85 2.51, F84 2.52, F83 2.66, F65 2.71"}, "bonds_that_tie_it_to_the_surface_Å": {"La27": [2.4, 2.5, 2.51, 2.52, 2.66, 2.71]}, "ligands'_bonds_to_metal_atoms_Å": ["H: H106–La7 2.32, H106–La14 2.33, H106–La27 2.30", "H: H107–La7 2.36, H107–La27 2.36", "H: H108–La25 2.47, H108–La26 2.49, H108–La27 2.35"], "rise_from_its_starting_place_Å": -0.07, "bader_charges_e": {"La27": 2.21, "H106": -0.58, "H107": -0.64, "H108": -0.62, "sum over the ligands": -1.84}, "gap_eV": {"r²SCAN+rVV10": 4.19, "HSE06-D3(BJ)": 5.74}, "band_edges_from_the_vacuum_eV": {"r²SCAN+rVV10": {"highest_filled": -6.37, "lowest_empty": -2.18}, "HSE06-D3(BJ)": {"highest_filled": -6.88, "lowest_empty": -1.14}}, "dipole_e_Å": -0.1, "positions_Å": "La7 6.07 -1.12 14.44; La14 2.21 -1.11 14.47; La25 6.15 1.16 10.84; La26 2.12 1.19 10.83; La27 4.11 2.24 14.40; F65 6.39 1.31 13.28; F75 4.10 4.44 13.21; F83 1.87 1.37 13.26; F84 2.05 3.59 14.92; F85 6.19 3.58 14.84; F96 2.59 0.89 15.67; H106 4.14 0.01 13.81; H107 5.60 0.87 15.63; H108 4.15 1.93 12.07"}, {"state": "H₂", "formula": "H₂", "bonded_neighbours_Å": {"H1": "H2 0.74"}, "bader_charges_e": {"H1": 0.0, "H2": 0.0}}, {"state": "HF", "formula": "HF", "bonded_neighbours_Å": {"H1": "F2 0.92"}, "bader_charges_e": {"H1": 0.72, "F2": -0.72}}, {"state": "the surface without its La atom and 3 F", "formula": "La₂₆F₇₈", "other_starts_relaxed_by_dft_lie_higher_by_eV": [0.05, 0.15], "bonded_neighbours_Å": {"F82": "La15 2.37, La26 2.47, La14 2.67", "F73": "La25 2.37, La26 2.58, La24 2.66", "F81": "La5 2.45, La24 2.46, La22 2.61", "F94": "La7 2.43, La19 2.55, La25 2.61", "F84": "La19 2.33, La22 2.37", "F83": "La7 2.31, La14 2.42", "F95": "La14 2.32, La15 2.37", "La15": "8 F at 2.37 to 2.96"}, "gap_eV": {"r²SCAN+rVV10": 6.39, "HSE06-D3(BJ)": 8.53}, "dipole_e_Å": 0.2, "positions_Å": "La15 0.14 2.26 14.46; F73 4.30 2.24 11.92; F81 4.04 4.77 13.41; F82 2.01 1.29 13.35; F83 4.10 -0.75 15.29; F84 -5.83 3.83 15.07; F94 6.53 1.07 13.49; F95 1.17 0.60 15.81"}, {"state": "LaH₃", "formula": "LaH₃", "bonded_neighbours_Å": {"La1": "H4 2.09, H2 2.09, H3 2.09"}, "bader_charges_e": {"La1": 1.87, "H2": -0.62, "H3": -0.62, "H4": -0.62}, "homo_lumo_gap_eV": {"r²SCAN+rVV10": 3.65, "HSE06-D3(BJ)": 4.11}, "positions_Å": "La1 8.52 8.62 8.59; H2 6.72 9.16 9.51; H3 9.23 6.79 9.32; H4 8.33 8.59 6.51"}, {"state": "LaF₃", "formula": "LaF₃", "bonded_neighbours_Å": {"La1": "F2 2.10, F3 2.10, F4 2.10"}, "bader_charges_e": {"La1": 2.24, "F4": -0.75}}, {"state": "SiH₄", "formula": "SiH₄", "bonded_neighbours_Å": {"Si1": "H2 1.48, H4 1.48, H3 1.48, H5 1.48"}, "bader_charges_e": {"Si1": 2.77, "H5": -0.69}}, {"state": "SiH₃F", "formula": "SiH₃F", "bonded_neighbours_Å": {"Si1": "H3 1.48, H2 1.48, H4 1.48, F5 1.60"}, "bader_charges_e": {"Si1": 2.96, "H4": -0.7, "F5": -0.87}}]}, "run_times": ["r²SCAN+rVV10 relaxation in our DFT code, with the learned potential PET-MAD choosing the steps, 15 runs (104 to 108 atoms): 36 to 153 s each on 16 vCPUs (AMD EPYC, Intel Xeon).", "r²SCAN+rVV10 single point in our DFT code, with a search for lower electronic states, 15 runs (104 to 108 atoms): 54 to 270 s each on 16 vCPUs (AMD EPYC, Intel Xeon).", "search for low forms with the learned potential PET-MAD and D3(BJ), 9 runs (104 to 108 atoms): 1,396 to 3,701 s each on 16 vCPUs (AMD EPYC, Intel Xeon).", "search for low forms with the learned potential PET-MAD and D3(BJ) (108 atoms): 1,878 s on 32 vCPUs (AMD EPYC).", "rev-vdW-DF2 single point in our DFT code, with a search for lower electronic states, 5 runs (104 to 108 atoms): 42 to 78 s each on 16 vCPUs (AMD EPYC, Intel Xeon).", "RPBE single point in our DFT code, with a search for lower electronic states, 5 runs (104 to 108 atoms): 34 to 56 s each on 16 vCPUs (AMD EPYC).", "HSE06-D3(BJ) single point in our DFT code, with a search for lower electronic states, 3 runs (104 to 108 atoms): 15 to 16 s each on one H100.", "ωB97M-V single point in our DFT code, with a search for lower electronic states, 3 runs (104 to 108 atoms): 33 to 36 s each on one H200.", "HSE06-D3(BJ) single point in our DFT code, with a search for lower electronic states (108 atoms): 371 s on 16 vCPUs (AMD EPYC).", "ωB97M-V single point in our DFT code, with a search for lower electronic states (108 atoms): 1,399 s on 16 vCPUs (Intel Xeon).", "ωB97M-V single point in our DFT code, with a search for lower electronic states (108 atoms): 35 s on one H100.", "search for a molecule's low forms with the learned potential OrbMol-v2, 6 runs (2 to 5 atoms): 13 to 17 s each on 8 vCPUs (AMD EPYC, Intel Xeon).", "r²SCAN+rVV10 relaxation of a molecule in our DFT code, with the learned potential OrbMol-v2 choosing the steps, 6 runs (2 to 5 atoms): 10 to 37 s each on 16 vCPUs (AMD EPYC).", "r²SCAN+rVV10 single point of a molecule in our DFT code, with a search for lower electronic states, 6 runs (2 to 5 atoms): 30 to 86 s each on 8 vCPUs (AMD EPYC).", "rev-vdW-DF2 single point of a molecule in our DFT code, with a search for lower electronic states, 6 runs (2 to 5 atoms): 16 to 39 s each on 8 vCPUs (AMD EPYC).", "RPBE single point of a molecule in our DFT code, with a search for lower electronic states, 6 runs (2 to 5 atoms): 8 to 13 s each on 8 vCPUs (AMD EPYC).", "HSE06-D3(BJ) single point of a molecule in our DFT code, with a search for lower electronic states, 6 runs (2 to 5 atoms): 19 to 42 s each on 8 vCPUs (AMD EPYC).", "ωB97M-V single point of a molecule in our DFT code, with a search for lower electronic states, 6 runs (2 to 5 atoms): 66 to 215 s each on 8 vCPUs (AMD EPYC).", "HSE06-D3(BJ) single point in our DFT code, with a search for lower electronic states (104 atoms): 16 s on one H200.", "r²SCAN+rVV10 single point of the bulk crystal in our DFT code, with a search for lower electronic states (24 atoms): 11 s on 16 vCPUs (AMD EPYC).", "rev-vdW-DF2 single point of the bulk crystal in our DFT code, with a search for lower electronic states (24 atoms): 9 s on 16 vCPUs (AMD EPYC).", "RPBE single point of the bulk crystal in our DFT code, with a search for lower electronic states (24 atoms): 9 s on 16 vCPUs (AMD EPYC).", "HSE06-D3(BJ) single point of the bulk crystal in our DFT code, with a search for lower electronic states (24 atoms): 364 s on 16 vCPUs (AMD EPYC).", "ωB97M-V single point of the bulk crystal in our DFT code, with a search for lower electronic states (24 atoms): 36 s on one H200."]}